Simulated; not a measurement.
{"formula": "PbO", "space_group": "Pbcm", "property": "self-trapping of a carrier as a small polaron", "of": {"carrier": "electron"}, "method": {"name": "r²SCAN+rVV10 supercell at one k-point, searched from several distortions in PBEsol, with the carrier's self-interaction avoided by taking its energy from an orbital of the distorted, neutral cell and its forces from a run with a twentieth of it", "program": "VASP 6.6.1, with our DFT code for the permittivities", "known_error": "In 34 cases in oxides and halides, of which only three were free holes, it agreed with measurement on whether a carrier traps itself."}, "notes": ["A starting distortion around a single atom was calculated for Pb, and for no other element.", "The values leave out spin–orbit coupling.", "The remaining notes are on the crystal's structure and ground state.", "The gap in r²SCAN+rVV10 is typically 20 to 30% too narrow, by our tests.", "With spin–orbit coupling a gap in r²SCAN+rVV10 is usually too narrow, so it needn't be nearer the real one than the gap without."], "values": {"trapping_energy_eV": 0.0}, "structure": {"cell": {"a": 5.93, "b": 5.509, "c": 4.706}, "sites": [["Pb", "4d", 0.2298, 0.0109, 0.25], ["O", "4d", 0.1329, 0.407, 0.25]], "relaxed_in": "r²SCAN+rVV10", "starting_structure": "a measured one from the Crystallography Open Database"}, "ground_state": {"method": "r²SCAN+rVV10", "program": "our DFT code", "energy_above_hull_meV_per_atom": 0, "magnetic_order": "none"}, "notes_on_the_results": {"notes": ["The supercell has 64 atoms, and its images lie 11.1 Å apart. In that cell, at one mean-value k-point, away from Γ, VASP relaxed three starting distortions with PBEsol, in which none bound the electron, and then the likeliest of them with r²SCAN+rVV10. In r²SCAN+rVV10, at that k-point, the undistorted cell's lowest empty orbital is 65% on Pb and 35% on O, counting only what lies within spheres about the atoms, which would miss much of it if it is s-like.", "No self-trapped electron was found. From the likeliest starting structure it spread too far to count as localised in both functionals, even when the forces that it exerts on the atoms were artificially increased. So the trapping energy is given as 0. A large polaron, wider than the cell, isn't ruled out."]}, "run_times": {"this_property": ["Our DFT code, r²SCAN single point, 2 runs (8 atoms): 4 s (240 k-points) and 5 s (72 k-points) on 4 vCPUs (AMD EPYC 9R45).", "Our DFT code, r²SCAN single point with band energies, 4 runs (8 atoms, 72 k-points): from 4 s (bands at 15 k-points) to 12 s (bands at 49 k-points) on 4 vCPUs, summing to 29 s.", "Our DFT code, r²SCAN DFPT Γ-point phonons, permittivity and Born charges with their ground state (8 atoms, 96 k-points, further k-points of its own for the field's response): 20 s on 16 vCPUs (AMD EPYC).", "Our DFT code, r²SCAN DFPT Γ-point phonons with their ground state (8 atoms, 384 k-points): 33 s on 16 vCPUs (AMD EPYC)."]}}